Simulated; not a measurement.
{"formula": "Sr3In2O5Br2", "space_group": "I4/mmm", "property": "effective masses", "method": {"name": "r²SCAN+rVV10 without spin–orbit coupling or phonons, as the bare bands' conductivity masses, averaged over each edge's carriers at 300 K", "program": "The DFT code and BoltzTraP2 26.3.1", "known_error": "In our tests against HSE06 with spin–orbit coupling, r²SCAN's mean masses were 8% off for the electrons of 12 semiconductors and 13% off for the holes of nine, which were mostly too light."}, "notes": ["A carrier's mass is the harmonic mean over directions.", "The distance to the next band is the least at one k-point, among the states within 0.1 eV of the edge.", "Values are capped at 50 mₑ. A heavier mass is only rough, and the interpolation's noise can make it far too light.", "Coordinates of k are in the reciprocal axes of the conventional cell.", "The remaining notes are on the crystal's structure and ground state.", "The gap of an oxide of Zn, Cd, In or tetravalent Sn in r²SCAN+rVV10 is often half the real one."], "caution": "Some of these results are doubtful; see the notes after them.", "structure": {"cell": {"a": 4.171, "c": 25.04}, "sites": [["Sr", "2a", 0, 0, 0], ["Sr", "4e", 0, 0, 0.1529], ["In", "4e", 0, 0, 0.4178], ["O", "2b", 0, 0, 0.5], ["O", "8g", 0, 0.5, 0.093], ["Br", "4e", 0, 0, 0.2952]], "relaxed_in": "r²SCAN+rVV10", "starting_structure": "a calculated one from the Alexandria database"}, "values": {"electron_mass_mₑ": 0.33, "electron_masses_by_direction_mₑ": {"in the ab plane": 0.28, "along c": 0.55}, "electron_density_of_states_mass_mₑ": 0.34, "effective_density_of_conduction_states_at_300_K_per_cm3": 4.9e+18, "conduction_bottom_at": "Γ", "distance_to_the_next_conduction_band_eV": 1.03, "hole_mass_mₑ": 0.79, "hole_masses_by_direction_mₑ": {"in the ab plane": 0.53, "along c": "over 50"}, "hole_density_of_states_mass_mₑ": 2.3, "effective_density_of_valence_states_at_300_K_per_cm3": 8.8e+19, "valence_top_at": "zone-boundary point k = (0.5, 0.5, 0)", "distance_to_the_next_valence_band_eV": 0.0}, "ground_state": {"method": "r²SCAN+rVV10", "program": "dft", "energy_above_hull_meV_per_atom": 49, "magnetic_order": "none"}, "notes_on_the_results": {"notes": ["Holes, whose edge lies at the zone-boundary point k = (0.5, 0.5, 0): 0.53 mₑ in the ab plane and over 16000 along c, with a harmonic mean of 0.79. Their density-of-states mass, with all bands and valleys, is 2.30 mₑ. Two bands meet at the edge, to within 5 meV.", "HSE06 puts the valence top at zone-boundary point k = (0.5, 0.5, 0.5), so the holes' masses may differ from these.", "The remaining notes are on the crystal's structure and ground state.", "The crystal's strongest bonds, judged by their lengths, formed layers before its relaxation, and now form a three-dimensional network."]}, "run_times": {"this_property": ["r²SCAN+rVV10 single point with band energies, 3 runs (12 atoms, 49 k-points): from 12 s (bands at 1 k-point) to 24 s (bands at 51 k-points) on 4 vCPUs (Intel Xeon), summing to 56 s.", "r²SCAN+rVV10 single point with band energies, 4 runs (12 atoms, 49 k-points): from 10 s (bands at 320 k-points) to 12 s (bands at 115 k-points) on 16 vCPUs, summing to 44 s.", "BoltzTraP2, band interpolation and Boltzmann transport (12 atoms, 3 bands, 246 irreducible k-points): 6 s on 4 vCPUs (AMD EPYC).", "Together these used 16 vCPU-minutes."]}}